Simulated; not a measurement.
{"formula": "Sr2CoZrO6", "space_group": "Fm-3m", "property": "magnetic ground state among collinear orders", "method": {"name": "r²SCAN+U (U = 2.3 eV on Co)", "program": "dft", "known_error": "On oxides and halides with a U in our tests, it told rightly whether a magnet has a net moment or is an antiferromagnet in 158 of 184, missed measured ordered moments by 0.3 μB on average, and gave an order to 10 of 11 that really have none. Its competing phases and elements may have used any of our builds. Put on one zero, their energies agreed within 0.13 meV per atom in nine of ten, but about one magnetic run in fifty ended in another state."}, "notes": ["The moments are spins alone, and a site's is that within a sphere whose radius is about 0.4 of its atom's shortest bond.", "In our tests on oxides, the gap in r²SCAN with a U missed measured ones by 0.5 eV on average, and was about as often too wide as too narrow."], "caution": "Some of these results are doubtful; see the notes after them.", "values": {"magnetic_order": "antiferromagnetic", "kind_of_order_is_decided_in_this_method": true, "net_moment_μB_per_formula_unit": 0.0, "site_moments_μB": {"Co": [0.97, -0.97]}, "list_of_orders": [{"order": "the ground state's order (spins opposed in half of the Co–Co pairs at 5.56 Å)", "energy_meV_per_magnetic_atom": -2.9}, {"order": "spins opposed in 2/3 of the Co–Co pairs at 5.56 Å", "energy_meV_per_magnetic_atom": -1.0}, {"order": "parallel spins", "energy_meV_per_magnetic_atom": 0}, {"order": "no moments", "energy_meV_per_magnetic_atom": 514}]}, "structure": {"cell": {"a": 7.863}, "sites": [["Sr", "8c", 0.25, 0.25, 0.25], ["Co", "4a", 0, 0, 0], ["Zr", "4b", 0.5, 0.5, 0.5], ["O", "24e", 0.2381, 0, 0]], "relaxed_in": "r²SCAN+U (U = 2.3 eV on Co)", "starting_structure": "a calculated one from the Alexandria database"}, "ground_state": {"method": "r²SCAN+U", "program": "dft", "energy_above_hull_meV_per_atom": 33}, "notes_on_the_results": {"notes": ["By their coarse meshes of k-points, the list's energies can be several meV off.", "Spins are opposed in half of the Co–Co pairs at 5.56 Å and in all at 7.86 Å. The spins form alternating (111) layers, 4.5 Å apart.", "This is the lowest state found from seven collinear starts. The list's distances and energies, per Co, are from rougher runs with fewer k-points, on the structure relaxed from parallel spins. With the full k-points, and relaxed only where that promised a gain, this state lies 2.3 meV per Co below parallel spins. Relaxing this order promised next to no gain, so its structure is the one to which the parallel start relaxed. In the list, the state at +514 is a metal.", "The electrons with a U may settle in several states, and this is the lowest that a search found in this cell. The orbitals with a U have less symmetry than the starting structure, and the atoms were free to follow. A run that starts from free atoms' orbitals, with high parallel spins, ends instead in a metal with moments of 3.2 μB. That lies 124 meV per atom above the lowest state that a search of the orbitals finds, with both on a starting guess that a learned potential had relaxed and DFT hadn't."]}}